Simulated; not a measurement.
{"title": "A matched pair for the selective deposition of Ru: Ru(tmm)(CO)₃, with EtSH as the inhibitor, on Cu(111) and on SiOCH", "precursor": "Ru(tmm)(CO)₃ [tricarbonyl(trimethylenemethane)ruthenium]", "inhibitor": "EtSH [ethanethiol]", "co-reactant": "H₂ [hydrogen]", "series": ["Selective deposition: Ru(tmm)(CO)₃ [tricarbonyl(trimethylenemethane)ruthenium], after each inhibitor, on two surfaces. The first is bare Cu(111), and the second is methylated amorphous SiO₂ (a model of SiOCH), with 2.8 Si–CH₃ and 1.4 OH per nm²"], "method": "Plane-wave PAW DFT, on periodic slabs. Learned potentials quenched any glass and proposed the poses and paths, and r²SCAN+rVV10 refined the lowest, so it gives the structures, bond lengths and charges. The other functionals' energies are single points on those structures, with hybrids only where the slab has a gap. A lower pose or path may exist, and only a few sorts of first reaction were searched. On a layer those were up to three sorts at what is left of the surface, and one attack on the inhibitor.", "known_errors": "Such calculations failed our test of whether they predict a measured selectivity. A kinetic rule, which we fixed beforehand, turned their energies into a call of growth on one surface, on the other, or with no selectivity. It was right for 22 of 50 published cases (44%), where always saying “no selectivity” is right for 25. Of the 25 selective cases it got 6 and had 3 backwards, and it called 9 of the other 25 selective. Where all the functionals agreed it was right for 19 of 38. On 24 further cases it got 11, as does that same guess. This tests the slabs, the energies and that rule together, and says nothing of any one energy's accuracy. The simpler comparisons of rates that are given here weren't tested themselves, and neither they nor the methods' agreement should be read as a forecast of whether or where a film grows. Each surface is one small, ideal patch, which is taken to stay as it is. A rate is that of the most reactive site that was found, however scarce, so a face with few such sites can seem as reactive as one with many. Steps, grain boundaries, dirt, later reactions, the precursor's decomposition in the gas and the growth of nuclei are left out, so a ratio of first steps' rates isn't a film's selectivity. This method's transition states missed our check against measurements: r²SCAN+rVV10 put 18 of 19, mostly of small molecules on silicon and metals, lower against the gas than experiments do, and was off by 0.38 eV on average (76% of their mean size, or 3.7 decades in a rate at 250 °C), and rev-vdW-DF2 by 0.30 eV (59%). A second check judged r²SCAN+rVV10's mean errors by pass marks that we fixed beforehand. Its measurements are mostly of small molecules, and its desorptions mostly of weakly bound ones, near 200 K. The 55 free-energy barriers to desorption from metals were 22% off, mostly too high, which passes, but is no better than guessing one value for all (rev-vdW-DF2 was 30% off, mostly too low, and misses). Without Au and Ag r²SCAN+rVV10's error is 32%, which would miss. The 31 on bare oxides and graphite were 18% off, which passes (rev-vdW-DF2 was 29% off, and misses). The 20 prefactors of desorption were 1.5 decades off, mostly too high, which only just passes, but is no better than guessing one value for all. The 16 free-energy barriers to a first reaction on metals were 26% off, mostly too low, which misses (rev-vdW-DF2 was 26% off, mostly too low, and misses). The 14 free-energy barriers to a layer's decomposition on metals were 51% off, mostly too high, which misses, and is no better than guessing one value for all (rev-vdW-DF2 was 50% off, and misses). The worst was four times too high, in a perfect layer that left its fragments no free site, and 3 more layers gave no value. The 10 chances that a precursor reacts at a collision were 4.2 decades off, too high in 8, which misses, and is no better than guessing one value for all (rev-vdW-DF2 was 4.0 decades off, too high in 8, and misses). About half of those references are our estimates from the dose that saturates a face, whereas the calculation is for its best site. The 12 chances that H₂ or CH₄ reacts at a collision with a metal were 1.6 decades off, too high in 12, which passes (rev-vdW-DF2 was 1.0 decades off, too high in 10, and passes). The 43 full layers' densities were 27% off, which misses. On metals the outcome was right for 42 of 43 molecules that react on heating, and 18 of 27 that leave whole, which misses. Another 5 of its slowest cases hadn't ended. No rate was checked for a precursor of Mo, Ru or Hf, on a native oxide, or for any precursor on a layer. The SiOCH slab may not be in its lowest form. ", "definitions": "Energies are electronic ones, in eV, with no zero-point term. A binding energy, a top and a reaction energy count from the surface and the molecule apart, and are negative where they lie lower. A reaction's top is its highest saddle, or what stands in for one, and its products may lie higher still. Its barrier is that top above the whole molecule's bound state, as it's given. No barrier was searched between that state and the gas or a path's start, so the desorption barrier is taken as the binding's size. A reaction's values are those of the site where its path was followed, and its product may lie lower at another. A table of the fastest reaction's rates takes each method's own fastest at each temperature. But on a layer each reaction's way in from the gas was followed too, and gives the top where it's the harder step. A layer's loss counts from the intact layer, with any co-reactant apart. It's that of one of the better-held molecules, so a weaker one may go sooner, and the last ones later. A method that has no value for it is given r²SCAN+rVV10's in the fates. Those and the uptakes are a freshly dosed layer's, before any co-reactant. A star marks what is bound to the surface, and ·H a molecule or ligand that has taken up a hydrogen.", "rates": {"about": "Rates are by transition-state theory, from each named method's energies on r²SCAN+rVV10's structures, with a value for each temperature. The spread is the range of the methods' logarithms. rev-vdW-DF2 and optB88-vdW are close kin, so their agreement shows little. Gases are ideal, with their translation, rigid rotation, symmetry number and spin. Calculated vibrations are r²SCAN+rVV10's harmonic ones, of the whole molecule and of the surface's light atoms that it engages. A small imaginary one counts as real, and any under 50 cm⁻¹ is raised to that. Estimated vibrations come from a rule of ours, which turns a gas's rigid motions into soft vibrations and is fitted to calculated ones, so their prefactors are only typical ones. On 919 calculated states, most of them outside that fit, it misses the free energy's thermal part by 12% on average (about 13-fold in a rate at 280 °C), and by far more with bulky ligands, so it's shifted to match a like calculated state where there is one. For a bulky precursor that is bonded or reacting on an insulator's layer, that shift instead comes from fits of ours to how tightly its structure is held, made on about 4,000 calculated states. With each face left out in turn, they miss those states' thermal part by 5% on average (about threefold in a rate at 250 °C). They're less sure in the most crowded states, and at a top that is no saddle. On a conductor's layer the same fits are used, and are less sure, since they were made on insulators. They're corrected there by half of their mean miss on the clean face, for that precursor or else for others. Every site is taken to cover 0.2 nm², to match the calculated one, to ignore its neighbours and to trap each molecule that strikes it while it's empty. Desorption follows from that by detailed balance. “At once” marks a constant over kT/h, about 10¹³ s⁻¹, where this theory fails and no spread is given. A reaction's rate is how fast an unreacted site is converted for good, if that were its only reaction. A product can fall back until its by-product leaves, or until a further step uses it up, which is assumed to take a second. Only the time that a site spends unreacted is counted, unless a reaction's note says otherwise, so a rate can exceed that step's. A layer's group that leaves as a molecule counts as lost only once it's in the gas. An H atom that splits off an arriving molecule on a metal is assumed not to return. The rate includes the wait for a molecule, so it can't exceed the collisions, and methods that all reach that limit may still differ on the barrier. Tunnelling, other conformers and a weakly bound molecule's free gliding are left out, so the spread isn't the whole error. These are single steps on an ideal face, and not rates of growth.", "celsius": [150, 250, 350], "pressures_Pa": {"precursor": 10, "inhibitor": 100, "co-reactant": 100}}, "surfaces": {"Cu(111)": {"is": "bare Cu(111)", "work_function_eV": {"r²SCAN+rVV10": 4.93}}, "SiOCH": {"is": "methylated amorphous SiO₂ (a model of SiOCH), with 2.8 Si–CH₃ and 1.4 OH per nm²", "note": "This is one patch of 1.5 nm² of one glass, whose sites differ from each other and from other patches'. It has strained small rings, and hollows about 5 Å deep. Its methyls are all on top, where a real low-k film also has them inside, and often pores.", "slab's_band_edges_from_the_vacuum_eV": {"r²SCAN+rVV10": {"highest_filled": -7.73, "lowest_empty": -1.43}, "HSE06-D3(BJ)": {"highest_filled": -8.57, "lowest_empty": -1.24}}}}, "precursor_on_the_clean_surfaces": {"Cu(111)": {"cell": "0.88 nm², 64 atoms before the gas, 4×4 k-points and 540 eV", "doubts": ["Some of these results are doubtful; see the notes after them."], "whole_molecule": {"held_by": "3 bonds between its C and the face's Cu and 3 bonds between its Ru and the face's Cu", "shortest_distances_Å": {"its C to the face's Cu": 1.97, "its Ru to the face's Cu": 2.8}, "its_most_stretched_bond": "Ru–C, by 7%", "bader_charge_of_the_bound_molecule_e": -0.49, "binding_energy_eV": {"r²SCAN+rVV10": -0.74, "rev-vdW-DF2": -0.19, "optB88-vdW": -0.2, "spread": "0.55 eV (74%)"}, "vibrations": "calculated", "desorption": {"log10_prefactor_per_second_at_250_C": 18.4, "log10_rate_constant_per_second": {"r²SCAN+rVV10": [10.4, 11.9, 12.9], "rev-vdW-DF2": ["at once", "at once", "at once"], "optB88-vdW": ["at once", "at once", "at once"]}}}, "fastest_reaction_by_r²SCAN+rVV10_at_250_C": {"equation": "Ru(tmm)(CO)₃ → Ru(tmm)(CO)₂* + CO*", "doubts": ["Its top is the highest structure on the lowest way through all that DFT's search calculated, and may be no true saddle.", "Some of these results are doubtful; see the notes after them."], "sort": "scission of its Ru–CO bond", "lengths_at_its_top_Å": {"Ru–C, parting": 2.1}, "bader_charge_of_the_gas's_atoms_at_its_end_e": -0.65, "reaction_energy_eV": {"r²SCAN+rVV10": -1.67, "rev-vdW-DF2": -1.08, "optB88-vdW": -1.12, "spread": "0.59 eV (35%)"}, "vibrations": "calculated", "log10_prefactor_per_second_at_250_C": 13.4, "notes_on_the_results": {"doubts": ["An approximate top stands in for its transition state, so its rate is rough. By r²SCAN+rVV10 at 250 °C its product mostly falls back, so its rate rests on the assumed further step, and would be higher if that is quicker, as when its parts move apart on the metal or one of them desorbs."]}}, "other_reactions": [{"equation": "Ru(tmm)(CO)₃ → Ru(CO)₃* + tmm*", "doubts": ["Some of these results are doubtful; see the notes after them."], "r²SCAN+rVV10": {"reaction_energy_eV": -1.66}, "notes_on_the_results": {"doubts": ["At 250 °C its product mostly falls back.", "One of its bonds parts where no saddle was located, so its saddle is that of another stage.", "Its saddle is very loose, or another motion's.", "On its path the molecule comes near its periodic image, so the values include that contact."]}}, {"equation": "Ru(tmm)(CO)₃ → C₇H₅O₃Ru* + H*, by C–H scission", "r²SCAN+rVV10": {"reaction_energy_eV": -0.54}}], "notes_on_the_results": {"doubts": ["The lowest pose, at -1.38 eV in r²SCAN+rVV10, has one of the molecule's own bonds open. It isn't taken as the bound molecule, as a reaction's path opens such a bond on its way. That can be easy, and a molecule that settles in that pose is held more firmly, and may face higher barriers, than is given."]}}, "SiOCH": {"cell": "1.45 nm², 109 atoms before the gas, 1×1 k-points and 540 eV", "whole_molecule": {"held_by": "1 hydrogen bond between its O and the face's H", "shortest_distances_Å": {"its O to the face's H": 2.1}, "bader_charge_of_the_bound_molecule_e": 0.0, "binding_energy_eV": {"r²SCAN+rVV10": -0.62, "rev-vdW-DF2": -0.55, "optB88-vdW": -0.78, "HSE06-D3(BJ)": -0.7, "ωB97M-V": -0.64, "spread": "0.23 eV (37%)"}, "vibrations": "calculated", "desorption": {"log10_prefactor_per_second_at_250_C": 17.4, "log10_rate_constant_per_second": {"r²SCAN+rVV10": [11.4, 12.6, "at once"], "rev-vdW-DF2": [12.3, "at once", "at once"], "optB88-vdW": [9.5, 11.0, 12.0], "HSE06-D3(BJ)": [10.5, 11.8, 12.7], "ωB97M-V": [11.2, 12.4, "at once"], "spread": [2.8, null, null]}}}, "fastest_reaction_by_r²SCAN+rVV10_at_250_C": {"equation": "O–H* + Ru(tmm)(CO)₃ → O–Ru(CO)₃(tmm·H)*", "doubts": ["Some of these results are doubtful; see the notes after them."], "sort": "addition of the face's O–H to its tmm ligand and its Ru", "lengths_at_its_top_Å": {"O–H, parting": 0.99, "H–C, forming": 1.87, "Ru–O, forming": 2.7}, "bader_charge_of_the_gas's_atoms_at_its_end_e": 0.73, "reaction_energy_eV": {"r²SCAN+rVV10": -0.94, "rev-vdW-DF2": -0.77, "optB88-vdW": -1.09, "HSE06-D3(BJ)": -0.95, "ωB97M-V": -1.05, "spread": "0.32 eV (34%)"}, "vibrations": "calculated", "log10_prefactor_per_second_at_250_C": 13.0, "notes_on_the_results": {"doubts": ["By r²SCAN+rVV10 at 250 °C its product mostly falls back, so its rate rests on the assumed further step, and would be higher if that is quicker.", "Its saddle is very loose, or another motion's.", "Its reaction energy is that of a lower form of the product, to which no way was calculated."]}}, "other_reactions": [{"equation": "Ru(tmm)(CO)₃ → Ru(tmm)(CO)₂* + CO", "r²SCAN+rVV10": {"reaction_energy_with_the_by_product_in_the_gas_eV": 1.17}}]}}, "inhibitor_on_the_clean_surfaces": {"Cu(111)": {"cell": "0.88 nm², 64 atoms before the gas, 4×4 k-points and 510 eV", "whole_molecule": {"held_by": "1 bond between its S and the face's Cu", "shortest_distances_Å": {"its S to the face's Cu": 2.34}, "bader_charge_of_the_bound_molecule_e": 0.08, "binding_energy_eV": {"r²SCAN+rVV10": -0.93, "rev-vdW-DF2": -0.74, "optB88-vdW": -0.78, "spread": "0.19 eV (20%)"}, "vibrations": "calculated", "desorption": {"log10_prefactor_per_second_at_250_C": 16.3, "log10_rate_constant_per_second": {"r²SCAN+rVV10": [6.3, 8.3, 9.5], "rev-vdW-DF2": [8.6, 10.1, 11.1], "optB88-vdW": [8.1, 9.7, 10.7], "spread": [2.3, 1.8, 1.6]}}}, "fastest_reaction_by_r²SCAN+rVV10_at_250_C": {"equation": "EtSH → SEt* + H*, by S–H scission", "doubts": ["Some of these results are doubtful; see the notes after them."], "sort": "scission of its S–H bond", "lengths_at_its_top_Å": {"S–H, parting": 1.68}, "bader_charge_of_the_gas's_atoms_at_its_end_e": -0.66, "reaction_energy_eV": {"r²SCAN+rVV10": -1.72, "rev-vdW-DF2": -1.29, "optB88-vdW": -1.27, "spread": "0.45 eV (26%)"}, "vibrations": "calculated", "log10_prefactor_per_second_at_250_C": 13.0, "notes_on_the_results": {"doubts": ["By r²SCAN+rVV10 at 250 °C its H could return within a second, so its rate holds only if that H is carried off.", "Its reaction energy is that of a lower form of the product, to which no way was calculated."]}}, "other_reactions": [{"equation": "EtSH → SH* + C₂H₅*", "r²SCAN+rVV10": {"reaction_energy_eV": -1.15}, "notes_on_the_results": {"doubts": ["At 250 °C its product mostly falls back."]}}]}, "SiOCH": {"cell": "1.45 nm², 109 atoms before the gas, 1×1 k-points and 540 eV", "whole_molecule": {"held_by": "1 hydrogen bond between its S and the face's H", "shortest_distances_Å": {"its S to the face's H": 2.31}, "bader_charge_of_the_bound_molecule_e": 0.04, "binding_energy_eV": {"r²SCAN+rVV10": -0.62, "rev-vdW-DF2": -0.61, "optB88-vdW": -0.78, "HSE06-D3(BJ)": -0.71, "ωB97M-V": -0.63, "spread": "0.17 eV (27%)"}, "vibrations": "calculated", "desorption": {"log10_prefactor_per_second_at_250_C": 16.0, "log10_rate_constant_per_second": {"r²SCAN+rVV10": [9.9, 11.1, 11.9], "rev-vdW-DF2": [10.2, 11.3, 12.0], "optB88-vdW": [8.1, 9.6, 10.6], "HSE06-D3(BJ)": [8.9, 10.3, 11.2], "ωB97M-V": [9.8, 11.0, 11.8], "spread": [2.1, 1.7, 1.4]}}}, "fastest_reaction_by_r²SCAN+rVV10_at_250_C": {"equation": "OH* + EtSH → SEt* + H₂O", "sort": "condensation of its S–H with the face's O–H group", "lengths_at_its_top_Å": {"S–H, parting": 1.77, "Si–O, parting": 1.8, "H–O, forming": 1.11, "Si–S, forming": 2.4}, "reaction_energy_with_the_by_product_in_the_gas_eV": {"r²SCAN+rVV10": 0.39, "rev-vdW-DF2": 0.34, "optB88-vdW": 0.28, "HSE06-D3(BJ)": 0.25, "ωB97M-V": 0.36, "spread": "0.14 eV (36%)"}, "desorption_barrier_of_the_by_product_eV": {"r²SCAN+rVV10": 0.36, "rev-vdW-DF2": 0.3, "optB88-vdW": 0.37, "HSE06-D3(BJ)": 0.32, "ωB97M-V": 0.33, "spread": "0.07 eV (19%)"}, "vibrations": "calculated and estimated", "log10_prefactor_per_second_at_250_C": 11.5}, "other_reactions": [{"equation": "EtSH → SEt* + H*, by S–H scission, opening one of the face's Si–O bonds", "r²SCAN+rVV10": {"reaction_energy_eV": -0.34}, "notes_on_the_results": {"doubts": ["At 250 °C its product mostly falls back."]}}]}}, "inhibitor_layers": {"Cu(111)": {"form": "a layer of C₂H₅S from EtSH, held by S–Cu bonds (EtSH → C₂H₅S* + ½ H₂)", "molecules_in_the_cell": 9, "molecules_per_nm2": 6.1, "height_Å": 5.3, "bonds_to_the_face": {"S–Cu": {"for_each_molecule": 3.0, "mean_Å": 2.32}}, "share_of_the_face_hidden_from_above": 0.97, "widest_opening_from_above_Å": 0.5, "widest_opening_with_one_missing_Å": 2.8, "energy_of_adding_the_first_eV": {"r²SCAN+rVV10": -1.36, "rev-vdW-DF2": -1.1, "optB88-vdW": -1.13, "spread": "0.26 eV (19%)"}, "loss_by_heat": {"equation": "C₂H₅S* → C₂H₅* + S*", "doubts": ["Some of these results are doubtful; see the notes after them."], "reaction_energy_eV": {"r²SCAN+rVV10": 0.7, "rev-vdW-DF2": 0.58, "optB88-vdW": 0.44, "spread": "0.26 eV (37%)"}, "vibrations": "calculated and estimated", "notes_on_the_results": {"doubts": ["By r²SCAN+rVV10 at 250 °C its product mostly falls back, so its rate of crossing is an upper limit on its decomposing by this path.", "A stretch of its way has no located saddle, and a higher one may lie there.", "In C₂H₅S* → C₂H₅* + S* nothing was followed to the gas. Its products lie where the path ended, which may be far above their lowest places. So the molecule may decompose nearly as fast as it crosses that top.", "At the top of C₂H₅S* → C₂H₅* + S* one of the face's Cu atoms is pulled 2.0 Å out of it. The top's energy includes that, so it isn't the reaction's on a flat face."]}}, "loss_by_H₂": {"equation": "C₂H₅S* + H₂ → EtSH + H*", "doubts": ["Some of these results are doubtful; see the notes after them."], "reaction_energy_with_the_by_product_in_the_gas_eV": {"r²SCAN+rVV10": 1.19, "rev-vdW-DF2": 1.07, "optB88-vdW": 1.14, "spread": "0.12 eV (10%)"}, "vibrations": "calculated", "log10_rate_per_molecule_per_second": {"r²SCAN+rVV10": [-7.4, -5.2, -3.8], "rev-vdW-DF2": [-7.6, -5.4, -3.9], "optB88-vdW": [-8.1, -5.8, -4.2], "spread": [0.7, 0.6, 0.4]}, "notes_on_the_results": {"doubts": ["A stretch of its way has no located saddle, and a higher one may lie there."]}}}, "SiOCH": {"no_layer": "No layer was built, since by r²SCAN+rVV10 the whole molecule leaves within a second even at 100 °C, and no reaction that was found would leave a lasting product within an hour at 1 kPa and up to 400 °C."}}, "precursor_on_a_full_layer": {"Cu(111)": {"note": "These take the layer as given, though r²SCAN+rVV10 doesn't show it to stay at 250 or 350 °C.", "cell": "1.48 nm², with 180 atoms in the slab and its layer, 2×2 k-points and a cutoff of 540 eV", "not_searched": ["The clean face's reaction Ru(tmm)(CO)₃ → C₇H₅O₃Ru* + H*, by C–H scission wasn't searched here.", "The products of scission of its Ru–tmm bond didn't keep their bonds as DFT relaxed them."], "whole_molecule": {"held_by": "no bond or hydrogen bond, going by distances", "shortest_distances_Å": {"its O to an inhibitor's H": 2.8}, "height_of_its_Ru_above_the_undisturbed_layer's_highest_heavy_atom_Å": 4.0, "bader_charge_of_the_bound_molecule_e": -0.01, "binding_energy_eV": {"r²SCAN+rVV10": -0.33, "rev-vdW-DF2": -0.26, "optB88-vdW": -0.41, "spread": "0.15 eV (45%)"}, "vibrations": "estimated", "desorption": {"log10_rate_constant_per_second": {"r²SCAN+rVV10": ["at once", "at once", "at once"], "rev-vdW-DF2": ["at once", "at once", "at once"], "optB88-vdW": ["at once", "at once", "at once"]}}}, "other_reactions": [{"equation": "Ru(tmm)(CO)₃ → Ru(tmm)(CO)₂* + CO*", "doubts": ["Some of these results are doubtful; see the notes after them."], "r²SCAN+rVV10": {"reaction_energy_eV": 1.41}, "notes_on_the_results": {"doubts": ["It rises to its products, with no saddle.", "At 250 °C its product mostly falls back.", "The search drew one of the face's own Cu atoms 2.6 Å up, and the energies include that. No barrier to that was calculated.", "The search drew one of the face's own Cu atoms 2.6 Å up in the products, and the energies include that. No barrier to that was calculated."]}}]}}, "run_times": {"about": "Measured hours of all the calculations that this pair draws on, most of which other records share. A card is a GPU.", "programs": ["dft", "dft", "PET-MAD-S 1.6.0", "dft-python", "simple-dftd3 1.7"], "r²SCAN+rVV10": {"core_hours": 2181.61, "card_hours": 0.31}, "rev-vdW-DF2": {"core_hours": 235.5}, "optB88-vdW": {"core_hours": 220.02}, "HSE06-D3(BJ)": {"core_hours": 1.93, "card_hours": 0.09}, "ωB97M-V": {"core_hours": 4.55, "card_hours": 0.16}, "searches, and other runs": {"core_hours": 972.18, "card_hours": 0.24}}}